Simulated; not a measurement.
{"film": "amorphous In–Ga–Zn oxide (In:Ga:Zn = 4:2:3)", "defect": "one H in an oxygen vacancy", "series": "Single H atoms in oxygen vacancies in amorphous In–Ga–Zn oxide (In:Ga:Zn = 4:2:3), from site to site", "method": "Plane-wave PAW DFT in our DFT code, at the one k-point (¼, ¼, ¼) and at the film's own fixed lattice. r²SCAN found the structures, with the middle of a smooth cutoff at 330 eV in the searches and then at 540 eV. HSE06, DD-PBE0 and HISS are single points at those structures, at 510 eV. DD-PBE0 has 1/ε∞ = 0.267 of exact exchange, by the film's calculated ε∞, and HISS is a double range-separated hybrid. An even number of electrons was relaxed without spin, and then tested for a lower magnetic state in r²SCAN, but in the hybrids only at saddles with a narrow gap. \"HSE06, relaxed\" is no single point, but has each structure converged again in HSE06. At each charge DFT relaxed starting structures about the site, and for a full shell that stayed there a learned potential proposed more. The lowest form at the site was taken, which needn't be the lowest in the cell. Where hops were searched, it then settled, step by step, into any lower minimum that it reaches with its electrons kept, either over less than 0.2 eV or, if that minimum is no hop away, by a way no higher than its lowest hop. Values are for the settled form unless they say otherwise. Only forms with the H on metal were searched, and a hydroxyl beside trapped electrons may lie lower. Further electrons count as the defect's if a metal within 4.2 Å of the H has a good share of them, so their trap may be a new bond beside it. Some starts at −1 moved metals or an O by 1 to 3 Å to make room for one, and how fast such a form arises is unknown. The learned potential followed up only the first round of those starts, and only where that gave a new or lower form. A formation energy has the Fermi level at the conduction edge, counts O from ½O₂ and H from ½H₂ at rest, and has Kumagai and Oba's correction for a charge's images. A level (q/q′) is the Fermi level at which those charges tie. Levels are counted from the same method's conduction edge in the perfect cell, with its atoms at rest, so a negative one is in the gap and a positive one in the band. That edge is at Γ, from a 2×2×2 mesh. Electrons that spread over more than a quarter of the atoms are the band's, and give no value. Atoms' shares and charges, lengths and harmonic wavenumbers are r²SCAN's. A free energy adds the ideal gas and three modes for each atom that comes or goes, and no other change in the film's vibrations or edges. To see whether the glass itself had relaxed, each full shell's form was undone, with any missing O put back in the best of up to 25 holes. A form one hop away wasn't, and may include such a gain. It's the end of one of the lowest few hops, and others may end lower. In, Ga and Zn count as bonded to O within 2.65, 2.35 and 2.5 Å, and to H within 2.45, 2.2 and 2.25. A bond to O is broken or made if it passes that by 0.15 Å on both sides. Coordinates are in Å from the O, the vacant site, the H or the middle of two H.", "film's_making": "The film is modelled by 6 cubic, periodic and stoichiometric cells of 168 atoms, with no surface and no hydrogen of their own. A learned potential cooled each from a melt, at 10 K/ps from 1,900 to 700 K, at no pressure. 2 more of this film's cells were dropped for beginning to crystallise. r²SCAN relaxed the cells to zero pressure, though a cube keeps a shear stress of about 1 GPa, and aged them: it put a vacancy (neutral, and +2) or a proton at each O, or a hydride beside each metal atom, relaxed, undid that and relaxed again, and kept any form that was over 0.04 eV lower with no O–O or metal–metal bond. A wider search can still find lower ones. A sputtered or ALD film isn't made so, and its structure may differ.", "known_errors": "At 34 sites r²SCAN's search was repeated with twice the effort and another seed. Of their 60 forms, 49 kept their energy within 0.05 eV. Seven came out lower, by up to 0.4 eV (about 30% of r²SCAN's gap), and four higher, by up to 0.75. Forms in five compositions were relaxed again in cells eight times as large, in r²SCAN at the lower cutoff and with no new search. Some bare vacancies then gave their electrons to the band, and fell by 0.4 to 1.5 eV (30% of r²SCAN's gap or more), so the small cell can hold forms that a film wouldn't. They were all three neutral ones whose filled level lay within 0.3 eV of the conduction edge, three of 13 from there to 0.7, and seven of nine at +1 within 0.6, but none of 13 deeper forms. With electrons kept at the defect, 39 levels moved by 0.05 eV (root mean square; 4% of that gap), and 81 formation energies by 0.06, but 20 others, in which more than five atoms move over 0.5 Å, by 0.18 (15%). At the same structures, 16 r²SCAN levels differed in VASP by 0.04 eV, and 40 formation energies by 0.07 (root mean squares; 3 and 5% of the gap). From each method's conduction edge, 29 levels lay on average 0.57 eV higher in r²SCAN than in the RPA with G₀W₀'s edge, and 0.40 higher in HSE06 (19 and 14% of G₀W₀'s gap). DD-PBE0's and HISS's differed from the RPA's by 2 and 5% of it (root mean squares), though their gaps are 17% wider. Those tests were made before starts that rearrange the film were added at −1. With about twice the starts, that form's energy then stayed within 0.05 eV at 11 of 16 sites, fell at two, by up to 0.7 eV (about half of r²SCAN's gap), and rose at three, by up to 0.5. In cells eight times as large, 20 forms with two electrons trapped beside one H were relaxed again too. Five of the nine whose filled level lay over r²SCAN's conduction edge or within 0.3 eV of it gave them to the band, but none of 11 deeper ones. With their electrons kept, their levels moved by 0.05 eV (root mean square; 3% of r²SCAN's gap). ", "lab_check": "We found no measured thermodynamic level or formation energy of this defect in an amorphous film, so those and their trends with composition are unchecked. In crystalline ZnO, r²SCAN makes H on an O site a shallow donor, as is observed. Five of hydrogen's harmonic wavenumbers in crystalline ZnO and In₂O₃ were 5.3% from measured ones in r²SCAN (root mean square, with the stretches' anharmonicity taken out), which just misses our bar of 5%. This defect's two were 8% low and 5% high. HSE06's gap of amorphous InGaZnO₄ is 21% under measured ones, and DD-PBE0's and HISS's are 8 to 9% over.", "cell": {"atoms": "In32 Ga16 Zn24 O96", "side_Å": 12.83, "film's_density_g/cm³": 6.04}, "site": "cell 1, site 167 (In2Ga), an O that was chosen at random, apart from its cell's others", "that_O_in_the_perfect_film": {"its_metals_(and_how_many_O_each_has)": "Ga at 1.84 Å (4 O), In at 2.08 Å (5 O), In at 2.09 Å (6 O)", "Bader_charge_e": -1.3, "electron's_potential_energy_over_the_mean_at_O_eV": -0.24, "atoms_within_3.5_Å_xyz": "O 0.00 0.00 0.00; Ga 1.56 0.29 -0.94; In 0.46 -0.07 2.03; In -1.46 -1.35 -0.65; O 2.49 1.10 0.46; O -0.64 1.78 2.17; O -1.19 2.18 -1.57; O 0.30 -2.90 -0.44; O -2.54 -0.53 1.47; O 2.48 -1.26 -1.13; O -0.89 -1.03 -2.68; In -0.74 2.95 0.33; O 1.39 1.11 -2.55; O 2.08 -1.57 1.81; Ga 2.02 -2.47 0.17; O -3.25 -0.01 -1.10; In -0.69 0.98 -3.26"}, "cell's_gap_eV": {"r²SCAN": 1.17, "HSE06": 2.24, "DD-PBE0": 3.1, "HISS": 3.19, "HSE06, relaxed": 2.29}, "calculated_static_permittivity_in_the_correction": 13.1, "charges": [{"charge": "+1", "starting_structures": "28", "hydrogen_is": "H on metal", "hydrogen": [{"nearest_O_Å": 2.659, "its_metals": "Ga at 1.64 Å (3 O), In at 1.92 Å (5 O)", "Bader_charge_e": -0.45}], "from_the_chosen_site_Å": 0.18, "film's_change": {"furthest_move": "In by 1.41 Å", "move_over_0.5_Å": "3 In and 1 Zn", "bonds_broken": "4 In–O and 1 Zn–O", "bonds_made": "2 In–O and 1 Zn–O"}, "atoms_within_3.5_Å_xyz": "H 0.00 0.00 0.00; Ga 1.46 0.30 -0.69; In -1.43 -1.22 -0.42; O 2.28 1.16 0.73; O -0.81 1.75 1.99; O -0.92 -0.95 -2.49; O 0.36 -2.80 -0.24; O -1.16 2.17 -1.44; O 2.45 -1.19 -0.90; O 1.38 1.12 -2.33; O -2.59 -0.56 1.45; In 0.40 0.52 3.02; Ga 2.07 -2.40 0.42; In -0.78 3.08 0.41; O 2.18 -1.52 2.07; In -0.66 1.03 -3.18; O -3.26 0.07 -1.04", "H's_wavenumbers_cm⁻¹": [1677, 969, 624], "formation_energy_eV": {"r²SCAN": 3.37, "HSE06": 3.35, "DD-PBE0": 3.72, "HISS": 3.88, "HSE06, relaxed": 3.38}, "of_which_the_images'_correction_in_r²SCAN_eV": 0.06, "a_lower_form_one_hop_away": {"hop": "from H on metal to a hydroxyl", "barrier_in_r²SCAN_eV": 1.24, "formation_energy_eV": {"r²SCAN": 2.92, "HSE06": 2.71, "DD-PBE0": 3.07, "HISS": 3.17, "HSE06, relaxed": 2.74}}, "to_add_for_a_free_energy_eV": {"for its O, against 0.2 bar of O₂": {"100 °C": -0.4}, "for its H, against 0.05 bar of H₂": {"100 °C": 0.32}, "note": "Those two gases can't be in equilibrium together. In H₂, water sets a far lower potential for O, which wasn't calculated."}}, {"charge": "0", "starting_structures": "7, of which 7 gave electrons to the conduction band", "no_form": "r²SCAN found none here, and the hybrids weren't tried."}, {"charge": "−1", "starting_structures": "80, of which 56 gave electrons to the conduction band and 2 went to another place or bonding", "hydrogen_is": "H on metal", "hydrogen": [{"nearest_O_Å": 2.452, "its_metals": "Ga at 1.59 Å (3 O), In at 2.18 Å (5 O)", "Bader_charge_e": -0.49}], "trapped_electrons": {"of_the_highest_filled_level": "In with 5 O has 19% (and gains 0.56 e), In with 4 O has 18% (and gains 0.60 e)", "closest_of_those_metals": "In–In at 2.84 Å, against 3.53 in the perfect film"}, "from_the_chosen_site_Å": 1.61, "film's_change": {"furthest_move": "O by 0.77 Å", "move_over_0.5_Å": "1 O", "bonds_made": "1 Zn–O"}, "atoms_within_3.5_Å_xyz": "H 0.00 0.00 0.00; Ga 1.05 -0.80 -0.89; In -1.50 1.55 0.34; O 2.43 -0.16 0.25; In -0.51 -1.68 1.79; O -1.96 0.64 -1.49; In 1.81 1.79 0.40; O 0.17 2.50 -0.72; O -1.48 0.30 2.14; O 0.66 -0.26 -2.60; O 0.49 2.19 2.12; O 1.65 -2.51 -1.06; In -2.03 -2.60 -0.43; O 1.19 -0.71 3.11", "H's_wavenumbers_cm⁻¹": [1766, 774, 694], "trapped_electrons'_Kohn–Sham_level_eV": {"r²SCAN": -0.19, "HSE06": -0.79, "DD-PBE0": -1.57, "HISS": -1.34, "HSE06, relaxed": -0.83}, "formation_energy_eV": {"r²SCAN": 5.35, "HSE06": 4.96, "DD-PBE0": 4.64, "HISS": 5.04, "HSE06, relaxed": 4.93}, "of_which_the_images'_correction_in_r²SCAN_eV": 0.08, "to_add_for_a_free_energy_eV": {"for its O, against 0.2 bar of O₂": {"100 °C": -0.4}, "for its H, against 0.05 bar of H₂": {"100 °C": 0.32}, "note": "Those two gases can't be in equilibrium together. In H₂, water sets a far lower potential for O, which wasn't calculated."}}], "level_(+1/−1)_from_the_conduction_edge_eV": {"r²SCAN": 0.99, "HSE06": 0.81, "DD-PBE0": 0.46, "HISS": 0.58, "HSE06, relaxed": 0.77}, "that_level_with_the_lower_forms_one_hop_away_eV": {"r²SCAN": 1.22, "HSE06": 1.13, "DD-PBE0": 0.78, "HISS": 0.94, "HSE06, relaxed": 1.1}, "stable_charge_at_the_conduction_edge,_before_any_hop": {"r²SCAN": "+1", "HSE06": "+1", "DD-PBE0": "+1", "HISS": "+1", "HSE06, relaxed": "+1"}, "those_methods_agree_on_it": true, "formation_energy_of_this_site's_vacancy_with_no_H,_before_any_settling_elsewhere,_by_charge_eV": {"+2": {"r²SCAN": 3.29, "HSE06": 3.56, "DD-PBE0": 4.33, "HISS": 4.71, "HSE06, relaxed": 3.6}, "0": {"r²SCAN": 3.77, "HSE06": 3.53, "DD-PBE0": 3.57, "HISS": 3.98, "HSE06, relaxed": 3.53}}, "energy_of_filling_it_from_H₂,_for_each_H,_with_electrons_at_the_conduction_edge_eV": {"from charge 0 to +1": {"r²SCAN": -0.4, "HSE06": -0.18, "DD-PBE0": 0.15, "HISS": -0.1, "HSE06, relaxed": -0.15}, "from charge +2 to +1": {"r²SCAN": 0.08, "HSE06": -0.21, "DD-PBE0": -0.61, "HISS": -0.84, "HSE06, relaxed": -0.22}}, "notes": ["At charge −1, in r²SCAN, the highest filled level lies over the conduction edge or within 0.3 eV of it, so in a larger cell the band may take its electrons."], "note_on_the_runs": "A run of rough relaxations has up to four, with the time of all and the steps of the longest.", "run_times": ["rough r²SCAN relaxations of a search, in our DFT code, 22 runs (168 atoms): 52 to 627 s each on 8 vCPUs (AMD EPYC).", "relaxations with a learned potential, and not DFT, 2 runs (168 atoms): 5 to 7 s each on one shared H100.", "rough r²SCAN relaxations of a search, in our DFT code, 32 runs (168 atoms): 99 to 2,252 s each on 4 vCPUs (AMD EPYC, Intel Xeon).", "r²SCAN relaxation and single point, in our DFT code, 3 runs (168 atoms): 220 to 453 s each on 8 vCPUs (AMD EPYC, Intel Xeon).", "single points in HSE06, DD-PBE0, HISS, with the search for lower states, in our DFT code, 2 runs (168 atoms): 43 to 47 s each on one H200.", "HSE06 relaxation and single point, in our DFT code, 2 runs (168 atoms): 27 to 34 s each on one H200.", "r²SCAN force constants by finite differences, in our DFT code, 3 runs (168 atoms): 190 to 234 s each on 8 vCPUs (AMD EPYC).", "single points in HSE06, DD-PBE0, HISS, with the search for lower states, in our DFT code (168 atoms): 59 s on one H100.", "HSE06 relaxation and single point, in our DFT code (168 atoms): 23 s on one H100.", "the molecule O₂ in each method, in our DFT code (2 atoms): 291 s on 8 vCPUs (AMD EPYC).", "the molecule H₂ in each method, in our DFT code (2 atoms): 179 s on 8 vCPUs (AMD EPYC).", "r²SCAN relaxation and single point, in our DFT code (168 atoms): 16 s on one H200.", "single points in r²SCAN, HSE06, DD-PBE0, HISS, with the search for lower states, in our DFT code (168 atoms): 123 s on one H200.", "single points in HSE06, with the search for lower states, in our DFT code (168 atoms): 40 s on one H200."]}